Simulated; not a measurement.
{"film": "amorphous In–Ga–Zn oxide (In:Ga:Zn = 1:3:6)", "defect": "an oxygen vacancy", "method": "Plane-wave PAW DFT in VASP 6.6.1, with the potentials In_d, Ga_d_GW, Zn, O and H, at 450 eV, in a periodic amorphous cell of about 72 metal atoms, made self-consistent at the one k-point (¼, ¼, ¼). Each run begins with a rough one in PBEsol, which in a charged cell gives a BRMIX warning, as it starts from neutral atoms. Every run is a single point at a structure that r²SCAN relaxed in our DFT code, in a cell that a learned potential had quenched. A defect's structure is a minimum from a search about one site. It needn't be the lowest there, nor its charge the stable one. The cell has one defect for about 100 O, and a uniform background cancels any charge. Its O are matched to the perfect film's by the least movement, which also names any vacant site, and a distance from the defect is from the nearest of that site and its H. The O K edge is the absorption of X-rays by one O's 1s electron, in the dipole approximation, as the mean of three polarisations. The cell is made self-consistent, without spin, with a whole 1s electron or half of one taken from that O and from the cell, in the meta-GGA r²SCAN or LAK. With that density held, the empty levels are found at four special k-points. A line's energy is its level, plus the cost in total energy of the whole hole in the same functional, plus one constant for each method, which puts crystalline ZnO's highest peak at 537.6 eV, the median of seven published spectra, which span 1.1 eV. Lines are Gaussians, 1 eV wide at half height, and there are no vibrations or excitations of a second electron. Everything is for 528 to 548 eV. The edge is where the cross-section first reaches 0.25 Mb, the mean energy is weighted by it, and a peak is a maximum that stands out by 3% of the highest. An initial-state shift is the depth of r²SCAN's 1s level with no hole, less the mean in the perfect cell. For that, the levels of the half of the atoms that lie furthest from the defect are aligned with the perfect cell's. The O is the hydroxyl's, or at a vacancy the one within 4 Å whose level the vacancy changes most, up or down. It's compared with the O at the same site of the perfect film. A film's spectrum would be the mean over all its O. The initial-state shifts aren't corrected for the charged defect's periodic images or background. In, Ga and Zn count as bonded to O within 2.65, 2.35 and 2.5 Å, and to H within 2.45, 2.2 and 2.25, and H to O within 1.3.", "film's_making": "The film is modelled by 8 cubic, periodic and stoichiometric cells of 154 atoms, with no surface and no hydrogen of their own. A learned potential cooled each from a melt, at 10 K/ps from 1,900 to 700 K, at no pressure. r²SCAN relaxed the cells to zero pressure, though a cube keeps a shear stress of about 1 GPa, and aged them: it put a vacancy (neutral, and +2) or a proton at each O, or a hydride beside each metal atom, relaxed, undid that and relaxed again, and kept any form that was over 0.04 eV lower with no O–O or metal–metal bond. A wider search can still find lower ones. A sputtered or ALD film isn't made so, and its structure may differ.", "known_errors": "At three sites in r²SCAN with a whole hole, a 3×3×3 mesh in place of the four k-points changed the cross-section by 1% on average, and moved the edge and peaks by at most 0.1 eV, though a faint peak can come or go. No larger cell was tried, and no second code has repeated a spectrum.", "lab_check": "Six measured peaks of crystalline β-Ga₂O₃, In₂O₃ and Mg(OH)₂ were compared with our nearest ones. On the scale that we had fixed beforehand, from the highest peaks of ZnO and MgO, r²SCAN's with a whole hole were 1.0 eV off on average, or 30% of the peaks' spacing, which misses our bar of 15%. That matched different peaks of MgO, so after seeing the spectra we set the scale here on ZnO alone. On it the miss is 0.5 eV (15%) with a whole hole in either functional, which is no fresh test. Half a hole does as well on the oxides, but gives no separate first peak in the hydroxide. The heights weren't checked, and we found no measured spectrum of a film like these or of a defect.", "series": "O K edges: oxygen vacancies in amorphous In–Ga–Zn oxide (In:Ga:Zn = 1:3:6)", "cell": {"name": "cell 7, site 91", "atoms_with_no_defect": "In7 Ga21 Zn42 O84", "side_Å": 12.59, "film's_density_g/cm³": 5.44}, "charge": "+2", "metals_about_the_vacant_site_in_the_perfect_film": "Zn4", "atoms_within_4_Å_of_the_defect_or_described_below,_by_their_numbers_in_this_cell,_xyz_in_Å": "the vacant site: 0.00 0.00 0.00; Zn 63: 0.93 1.04 -1.59; Zn 67: 1.48 0.86 1.99; O 148: 1.98 -0.87 1.68; O 145: 2.26 -0.72 -1.38; Zn 48: 0.90 -1.99 -1.69; Zn 41: -2.83 0.35 0.26; O 100: -0.20 2.70 -1.17; O 80: -0.27 0.67 -3.00; O 77: -2.85 -0.80 -1.34; O 111: -0.81 -2.07 -2.42; O 109: -2.63 -0.54 1.93; O 83: -2.57 2.24 0.18; O 99: 0.16 1.07 3.32; Ga 11: -1.77 -0.46 -2.98; Zn 69: 3.23 -1.31 0.32; O 129: 2.46 2.17 -1.87; O 79: 2.52 2.39 1.60; Zn 43: -1.30 3.68 0.09", "O": "atom 145", "is": "the most changed O within 4 Å", "neighbours_(and_how_many_O_each_metal_has)": "Zn at 1.88 Å (3 O), Ga at 1.94 Å (4 O), Zn at 2.04 Å (4 O), Zn at 2.22 Å (4 O)", "from_the_defect_Å": 2.75, "in_the_perfect_film": "Ga at 1.83 Å (4 O), Zn at 1.93 Å (4 O), Zn at 1.93 Å (4 O)", "moved_from_there_Å": 0.29, "initial-state_shift_in_r²SCAN_eV": 1.09, "of_which_the_change_from_the_perfect_film_eV": 1.19, "absorption_in_the_perfect_film": {"cross-section_in_Mb_at_every_0.5_eV_from_528_eV": {"r²SCAN, whole hole": "0.00 0.00 0.00 0.00 0.00 0.00 0.02 0.07 0.18 0.37 0.58 0.77 0.93 0.89 0.80 0.80 0.85 0.96 1.09 1.13 0.96 0.69 0.53 0.46 0.47 0.47 0.44 0.41 0.41 0.41 0.42 0.43 0.42 0.41 0.38 0.36 0.34 0.32 0.34 0.36 0.35", "r²SCAN, half a hole": "0.00 0.00 0.00 0.00 0.00 0.02 0.06 0.13 0.24 0.36 0.49 0.68 0.78 0.75 0.74 0.80 0.86 1.04 1.27 1.36 1.23 0.98 0.77 0.68 0.66 0.61 0.56 0.55 0.54 0.54 0.53 0.50 0.49 0.47 0.46 0.44 0.40 0.40 0.41 0.40 0.37", "LAK, whole hole": "0.00 0.00 0.00 0.00 0.00 0.01 0.03 0.09 0.22 0.41 0.60 0.78 0.87 0.81 0.78 0.81 0.87 0.98 1.09 1.06 0.85 0.63 0.50 0.45 0.47 0.47 0.43 0.41 0.41 0.40 0.41 0.41 0.39 0.39 0.37 0.36 0.33 0.32 0.34 0.35 0.34"}, "peaks_in_eV_(and_Mb)": {"r²SCAN, whole hole": "534.1 (0.94), 537.3 (1.14)", "r²SCAN, half a hole": "534.1 (0.78), 537.4 (1.36)", "LAK, whole hole": "534.0 (0.87), 537.1 (1.10)"}, "edge_eV": {"r²SCAN, whole hole": 532.2, "r²SCAN, half a hole": 532.04, "LAK, whole hole": 532.09}, "mean_energy_eV": {"r²SCAN, whole hole": 538.67, "r²SCAN, half a hole": 539.02, "LAK, whole hole": 538.63}}, "absorption_with_the_defect": {"cross-section_in_Mb_at_every_0.5_eV_from_528_eV": {"r²SCAN, whole hole": "0.00 0.00 0.00 0.00 0.00 0.00 0.01 0.06 0.16 0.42 0.81 0.99 1.05 1.16 1.09 0.92 0.81 0.79 0.80 0.83 0.86 0.80 0.59 0.40 0.34 0.37 0.40 0.42 0.43 0.42 0.42 0.45 0.50 0.49 0.43 0.35 0.31 0.32 0.32 0.32 0.33", "r²SCAN, half a hole": "0.00 0.00 0.00 0.00 0.00 0.00 0.02 0.09 0.24 0.48 0.69 0.78 0.97 1.16 1.16 1.05 0.98 0.95 0.96 1.08 1.19 1.09 0.79 0.55 0.49 0.48 0.49 0.52 0.53 0.52 0.54 0.59 0.60 0.56 0.47 0.39 0.38 0.36 0.36 0.37 0.38", "LAK, whole hole": "0.00 0.00 0.00 0.00 0.00 0.00 0.03 0.10 0.23 0.53 0.83 0.92 1.00 1.07 0.98 0.86 0.79 0.78 0.80 0.83 0.84 0.73 0.52 0.38 0.35 0.38 0.40 0.41 0.42 0.41 0.42 0.45 0.49 0.46 0.40 0.33 0.30 0.32 0.31 0.30 0.31"}, "peaks_in_eV_(and_Mb)": {"r²SCAN, whole hole": "534.6 (1.17), 538.0 (0.86), 544.2 (0.51)", "r²SCAN, half a hole": "534.7 (1.18), 538.0 (1.19), 543.8 (0.61)", "LAK, whole hole": "534.4 (1.07), 537.8 (0.84), 544.0 (0.49)"}, "edge_eV": {"r²SCAN, whole hole": 532.22, "r²SCAN, half a hole": 532.03, "LAK, whole hole": 532.03}, "mean_energy_eV": {"r²SCAN, whole hole": 538.45, "r²SCAN, half a hole": 538.71, "LAK, whole hole": 538.38}}, "change_from_the_perfect_film_eV": {"edge": {"r²SCAN, whole hole": 0.02, "r²SCAN, half a hole": -0.01, "LAK, whole hole": -0.06}, "mean energy": {"r²SCAN, whole hole": -0.22, "r²SCAN, half a hole": -0.31, "LAK, whole hole": -0.24}}, "run_times": ["r²SCAN ground state, with core levels and field gradients, in VASP, 2 runs (153 to 154 atoms): 460 to 504 s each on 16 vCPUs (AMD EPYC, Intel Xeon).", "r²SCAN single point with a core hole, and its absorption at that density, in VASP, 2 runs (153 to 154 atoms): 1,187 to 2,324 s each on 16 vCPUs (AMD EPYC).", "r²SCAN single point with half a core hole, and its absorption at that density, in VASP, 2 runs (153 to 154 atoms): 1,355 to 2,512 s each on 16 vCPUs (AMD EPYC, Intel Xeon).", "LAK single point with a core hole, and its absorption at that density, in VASP, 2 runs (153 to 154 atoms): 1,634 to 2,634 s each on 16 vCPUs (Intel Xeon).", "LAK ground state, with core levels and field gradients, in VASP, 2 runs (153 to 154 atoms): 612 to 756 s each on 16 vCPUs (AMD EPYC, Intel Xeon)."]}